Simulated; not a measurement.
{"material": "amorphous Sb₂₄Te₄₄Se₃₂", "nominal_atomic_percent": {"Sb": 24.0, "Se": 32.0, "Te": 44.0}, "how_its_cells_were_made": "A learned potential (a NEP) cooled 6 melts of about 100 atoms (starting temperature 1200 K) at 0.7 to 2.1 K/ps, under 0.3 GPa, and another, PET-MAD, annealed them. VASP, in r²SCAN+rVV10 without spin, then relaxed each glass's atoms and volume at 0 K. The melts were cooled under a load, which was chosen to bring six trial glasses near their measured densities. So fast a quench leaves more disorder than a real glass has, and the composition may really crystallise or unmix.", "cell": "Number 4 of 6. One cell's values scatter about the glass's.", "atoms_in_the_cell": {"Sb": 24, "Se": 32, "Te": 44}, "structure": {"method": "A learned potential's quench, last relaxed in r²SCAN+rVV10 by our DFT code.", "cubic_cell_side_angstrom": 14.91, "positions_angstrom": {"Sb": [[10.15, 14.7, 3.01], [4.24, 11.05, 13.47], [6.5, 14.31, 4.5], [4.07, 8.77, 1.54], [3.39, 12.64, 3.36], [4.02, 3.23, 9.14], [1.48, 1.99, 3.02], [4.75, 5.85, 12.1], [0.27, 5.48, 1.96], [10.19, 4.67, 0.46], [9.74, 4.25, 9.76], [3.14, 0.54, 12.39], [2.89, 3.56, 14.78], [6.83, 3.05, 13.22], [10.69, 1.13, 13.92], [8.04, 0.19, 7.96], [11.69, 6.71, 12.33], [12.58, 7.27, 8.38], [0.28, 9.89, 0.76], [3.53, 7.68, 8.44], [14.05, 9.77, 11.37], [3.74, 11.9, 7.53], [0.68, 6.07, 10.89], [14.71, 13.58, 14.34]], "Se": [[14.78, 6.95, 4.98], [11.97, 0.48, 1.22], [5.23, 14.79, 6.81], [8.24, 2.85, 0.47], [3.08, 3.96, 2.51], [8.67, 13.24, 6.17], [0.19, 7.94, 9.12], [13.44, 11.38, 13.51], [2.09, 13.13, 13.1], [4.15, 5.88, 14.63], [4.78, 14.34, 10.72], [12.85, 6.19, 0.93], [11.85, 3.46, 13.77], [14.48, 7.65, 12.85], [2.92, 7.55, 11.14], [5.59, 11.88, 4.61], [10.66, 0.67, 8.58], [0.45, 12.32, 1.63], [5.1, 11.2, 1.02], [7.95, 14.33, 1.77], [7.41, 2.95, 9.56], [3.19, 3.68, 11.68], [0.51, 4.55, 14.43], [14.2, 3.34, 3.11], [1.54, 0.82, 0.81], [4.36, 0.05, 2.94], [11.53, 8.95, 10.96], [2.19, 9.43, 13.9], [1.85, 9.17, 2.8], [10.82, 3.32, 2.65], [2.65, 10.08, 5.99], [12.64, 5.36, 10.15]], "Te": [[13.71, 9.31, 4.81], [8.45, 6.53, 2.88], [1.54, 13.59, 5.64], [6.5, 4.6, 3.0], [14.36, 2.19, 11.94], [5.24, 0.92, 14.39], [8.86, 5.9, 11.85], [11.16, 9.13, 14.69], [14.65, 2.35, 9.25], [11.32, 12.15, 2.5], [5.97, 8.77, 12.61], [10.34, 9.67, 6.01], [12.44, 11.71, 8.52], [9.49, 6.26, 7.7], [14.51, 13.29, 9.39], [7.07, 7.63, 0.04], [7.95, 12.35, 10.39], [1.96, 1.39, 5.93], [7.75, 8.25, 8.86], [8.18, 2.23, 5.91], [3.82, 6.86, 5.28], [5.12, 10.13, 9.44], [2.15, 0.97, 8.94], [2.16, 4.98, 8.0], [9.11, 13.14, 14.33], [12.12, 12.47, 5.66], [5.41, 8.8, 4.09], [6.59, 13.57, 12.61], [12.49, 0.02, 11.96], [5.85, 6.11, 8.87], [11.34, 1.84, 6.45], [13.42, 14.87, 5.61], [10.52, 5.24, 4.31], [0.24, 10.49, 6.92], [10.31, 12.47, 11.81], [8.59, 9.96, 0.1], [1.83, 11.63, 9.67], [8.02, 10.75, 7.13], [9.47, 10.27, 3.36], [11.53, 7.95, 2.34], [5.29, 2.48, 6.17], [13.35, 5.31, 6.38], [8.48, 1.6, 11.47], [6.11, 5.34, 5.66]]}}, "density": {"method": "The volume that VASP's r²SCAN+rVV10 gave after the learned potential's quench.", "known_error": "It was about 4% under the measured density in 32 chalcogenide glasses and films.", "g_per_cm3": 5.54}, "thermal_conductivity": {"method": "Calculated by the harmonic theory of Allen and Feldman, in r²SCAN+rVV10 without spin, by our plane-wave PAW DFT code. That relaxed the cell's atoms again at its volume, to 0.003 eV/Å, and found its force constants by perturbation theory, at 300 eV and Γ. They were interpolated to 4×4×4 wavevectors. The long-ranged forces of the Born charges are left out in this cell, where the filled and empty levels at that k-point, which may be a defect's, lie within 0.5 eV, and the levels there are smeared by 0.05 eV. A mode's diffusivity sums its couplings to the others by the heat flux, and we gave that sum's delta function a Gaussian's standard deviation of 0.28 meV, which is four spacings of the lower half of the modes. The modes have Bose–Einstein statistics, and the structure is frozen at every temperature. Anharmonicity, the long free paths of sound waves, any electrons' heat and a film's interfaces are left out.", "known_error": "It usually reads low, and it failed its check on changes. For about 35 chalcogenide glasses and films at room temperature, it gave a median of about 0.75 of the measured value, and 0.6 to 1.15 for eight in ten. Most bulk selenides read about 0.7, as did Ge₂Sb₂Te₅, the best-measured film, while one laboratory's films and two Te-rich glasses mostly read high. It followed the changes among bulk Ge–Ga–Se glasses, but among like tellurides it did worse than assuming none. Other temperatures are unchecked, and many such glasses soften or crystallise below 600 K.", "cautions": ["Some of these results are doubtful; see the notes after them."], "at_300_k_w_per_m_k": 0.152, "along_x_y_and_z_at_300_k_w_per_m_k": [0.159, 0.143, 0.153], "by_temperature_w_per_m_k": {"100 K": 0.142, "150 K": 0.148, "200 K": 0.15, "250 K": 0.151, "300 K": 0.152, "400 K": 0.153, "500 K": 0.153, "600 K": 0.153}, "notes_on_the_results": {"cautions": ["In this cell, some interpolated modes away from Γ are imaginary, and are left out."]}}, "notes_on_the_results": {"remarks": ["1 of the 6 melts showed Bragg peaks at first, and ended amorphous only when cooled again, faster."]}, "run_times": ["r²SCAN+rVV10 relaxation, perturbation theory and Allen–Feldman sums in our DFT code (100 atoms): 3,028 s on 16 vCPUs (AMD EPYC)."]}